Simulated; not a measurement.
{"formula": "Y3Ag4SnS8", "space_group": "R-3m", "property": "Bader charges", "method": {"name": "r²SCAN, with Bader's analysis of the density", "program": "our DFT code", "known_error": "In our tests on over 100 crystals, our DFT code's and VASP's mean charges of an element differed by 0.01 e in the median, and by about 0.3 e at most, in perchlorates, where our DFT code's match a calculation with all the electrons."}, "notes": ["Sites are numbered by element in the order of the structure's list, and are given only where an element's atoms differ by 0.05 e or more.", "A Bader charge is not an oxidation state: in a salt it's usually smaller, and in an alloy it also counts how the atoms share the space.", "Our own script averages the atoms' charges, and gives any maximum of the density on a bond between two like atoms of a non-metal or metalloid to those atoms.", "Electrons between the atoms, as in an electride, count as an atom's unless the density has a maximum there.", "The values leave out spin–orbit coupling."], "structure": {"cell": {"a": 7.967, "c": 18.53}, "sites": [["Ag", "3a", 0, 0, 0], ["Ag", "9e", 0.5, 0, 0], ["Y", "9d", 0.5, 0, 0.5], ["Sn", "3b", 0, 0, 0.5], ["S", "6c", 0, 0, 0.2466], ["S", "18h", 0.1655, 0.8345, 0.581]], "relaxed_in": "r²SCAN", "starting_structure": "a calculated one from the Alexandria database"}, "values": {"mean_charges_e": {"Ag": 0.5, "Y": 2.03, "Sn": 1.32, "S": -1.17}, "charges_of_unlike_sites_e": {"S1": -1.27, "S2": -1.14}, "mean_basin_volumes_Å3": {"Ag": 18.8, "Y": 14.3, "Sn": 18.0, "S": 25.4}}, "ground_state": {"method": "r²SCAN", "program": "our DFT code", "energy_above_hull_meV_per_atom": 43, "magnetic_order": "none"}, "notes_on_the_results": {"notes": ["The remaining notes are on the crystal's structure and ground state.", "The ground state's Fermi level lies about 0.7 eV below a gap of about 1.0 eV, with 1 hole between them for every 16 atoms."]}, "run_times": {"this_property": ["Our DFT code, r²SCAN single point with Bader charges (16 atoms, 9×9×9 k-mesh): 25 s on 16 vCPUs (Intel Xeon)."]}}